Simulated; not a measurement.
{"formula": "La3RuBr3", "space_group": "I4_132", "property": "band gap", "method": {"name": "HSE06, without phonons or spin–orbit coupling", "program": "dft", "known_error": "In our tests HSE06 closed several narrow gaps, of up to 0.3 eV, and an optical one of 0.75 eV. A zero can also be false where the real crystal has a lower symmetry."}, "notes": ["The calculation keeps the crystal's symmetry, so it could miss a gap that needs orbitals or charges to order, or atoms to pair.", "The remaining notes are on the crystal's structure and ground state.", "A real form can lie above another if it is made at high pressure or temperature. DFT can also misrank two forms, as r²SCAN puts rutile above anatase, and hcp Co above bcc."], "structure": {"cell": {"a": 12.059}, "sites": [["La", "24g", 0.125, 0.1104, 0.3604], ["Ru", "8a", 0.125, 0.125, 0.125], ["Br", "24h", 0.125, 0.3845, 0.8655]], "relaxed_in": "r²SCAN+rVV10", "starting_structure": "a measured one from the Crystallography Open Database"}, "values": {"band_gap_eV": 0.0}, "ground_state": {"method": "r²SCAN+rVV10", "program": "dft", "energy_above_hull_meV_per_atom": 11, "band_gap_eV": 0.0, "magnetic_order": "none"}, "notes_on_the_results": {"notes": ["The remaining notes are on the crystal's structure and ground state.", "The crystal lies 11 meV per atom above another structure of this formula, one built by analogy with a form of Pr₃RuBr₃, in space group P2_1/m."]}, "run_times": {"this_property": ["HSE06 single point with band energies (28 atoms, 3×3×3 k-mesh, bands at 5 k-points): 79 s on 32 vCPUs (AMD EPYC).", "HSE06 single point (28 atoms, 3×3×3 k-mesh): 39 s on 32 vCPUs (AMD EPYC).", "Together these used 63 vCPU-minutes."]}}